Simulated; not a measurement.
{"formula": "KPu2Br8", "space_group": "P-1", "property": "electric field gradients and quadrupole couplings", "method": {"name": "r²SCAN+U (U = 1 eV on Pu)", "program": "dft", "known_error": "In our tests on 74 crystals, none a known magnet or with a U, 83 quadrupole couplings lay typically 10% from the measured ones, but small ones can be far off, and in four salts with nearly degenerate d orbitals Fe's Mössbauer splittings were mostly 1.6 to 3 times too large."}, "notes": ["The gradients are for atoms at rest. Vzz is the tensor's principal value of largest size. A coupling is the size of eQVzz/h, for the isotope's tabulated quadrupole moment Q (Stone, IAEA, INDC(NDS)-0833, 2021). A site's number counts its element's sites in the structure's order.", "Spin–orbit coupling is left out, which can move the gradients at and beside Pu. In our tests it moved some heavy elements' by next to nothing, and Bi's in Bi₂Se₃ by over half.", "The gradients are those of the magnetic state, whose order, uneven filling of the orbitals or slight distortion can give a site a gradient or an asymmetry that the structure's symmetry forbids. Where it makes a site's atoms differ, the largest is given. An NQR line leaves out the hyperfine field of that order, which would split it.", "The remaining notes are on the crystal's structure and ground state.", "The ground state's two gaps alone don't show whether spin–orbit coupling has inverted the bands.", "r²SCAN+U can choose the wrong magnetic order, or give one to a crystal that really has none."], "caution": "Some of these results are doubtful; see the notes after them.", "structure": {"cell": {"a": 7.027, "b": 7.257, "c": 8.416, "alpha": 75.87, "beta": 82.89, "gamma": 77.62}, "sites": [["K", "1a", 0, 0, 0], ["Pu", "2i", 0.3101, 0.3207, 0.4374], ["Br", "2i", 0.0711, 0.7162, 0.3854], ["Br", "2i", 0.1605, 0.3005, 0.1596], ["Br", "2i", 0.3568, 0.9457, 0.6816], ["Br", "2i", 0.4172, 0.4263, 0.72]], "relaxed_in": "r²SCAN+U (U = 1 eV on Pu)", "starting_structure": "a calculated one from the Alexandria database"}, "values": {"sites": {"K": {"Vzz_1e21_V_per_m2": -1.34, "asymmetry": 0.95, "isotope": "39K", "quadrupole_coupling_size_MHz": 1.95, "highest_NQR_line_MHz": 1.11}, "Pu": {"Vzz_1e21_V_per_m2": null}, "Br1": {"Vzz_1e21_V_per_m2": 11.7, "asymmetry": 0.9, "Vzz_axis": "at 40° to its shortest bond (to Pu)", "isotope": "79Br", "quadrupole_coupling_size_MHz": 87.5, "highest_NQR_line_MHz": 49.4}, "Br2": {"Vzz_1e21_V_per_m2": 11.5, "asymmetry": 0.18, "Vzz_axis": "towards a neighbouring Pu", "isotope": "79Br", "quadrupole_coupling_size_MHz": 86.2, "highest_NQR_line_MHz": 43.3}, "Br3": {"Vzz_1e21_V_per_m2": -12.4, "asymmetry": 0.8, "Vzz_axis": "at 89° to its shortest bond (to Pu)", "isotope": "79Br", "quadrupole_coupling_size_MHz": 92.2, "highest_NQR_line_MHz": 50.7}, "Br4": {"Vzz_1e21_V_per_m2": -13.9, "asymmetry": 0.52, "Vzz_axis": "at 90° to its shortest bond (to Pu)", "isotope": "79Br", "quadrupole_coupling_size_MHz": 104, "highest_NQR_line_MHz": 54.2}}}, "ground_state": {"method": "r²SCAN+U", "program": "dft", "energy_above_hull_meV_per_atom": 32, "magnetic_order": "ferromagnetic", "kind_of_order_is_decided_in_this_method": false}, "notes_on_the_results": {"notes": ["In 10²¹ V/m², Vzz comes out as −15.0 (asymmetry 0.31) at Pu. That isn't given as a value, since the f shell may be partly filled, and this calculation can't be relied on for which of its orbitals are filled.", "By Löwdin's projections, Br1's p orbital along the axis of Vzz holds 1.69 electrons, and the two across it 1.82 each on average; Br3's p orbital along the axis of Vzz holds 1.85 electrons, and the two across it 1.75 each on average; Br4's p orbital along the axis of Vzz holds 1.83 electrons, and the two across it 1.72 each on average. These counts move charge from anions to cations, so they compare only between sites with like neighbours, and to about 0.03 electron. In our tests an imbalance of under 0.2 electron followed the gradient poorly.", "At K, a coarser mesh of k-points may change the gradient by up to a quarter, or by 0.04 × 10²¹ V/m² where it is small.", "Where the asymmetry is near 1, Vzz's sign and axis say little.", "The remaining notes are on the crystal's structure and ground state.", "The crystal's relaxation moved far from the starting structure.", "The crystal's relaxation began in space group C2/m with 11 atoms in the primitive cell, and didn't keep that symmetry.", "The ground state's moments on plutonium are the spins alone, without the orbital moments that spin–orbit coupling brings. The real moments on plutonium, and their order, may be quite different, or they may vanish.", "The magnetic order is undecided, since the lowest states are too close to rank with confidence.", "The electrons with a U may settle in several states, and this is the lowest that a search found in this cell. An order of f orbitals can distort a crystal far more here than it really does.", "The ground state's Fermi level lies about 0.1 eV above a gap of about 0.5 eV, with 1 electron between them for every 11 atoms, and about 0.2 eV below a gap of about 0.6 eV, with 1 hole between them for every 11 atoms.", "The crystal comes out as a metal with its U, which suits insulators: a U favours moments, and an order of charges or orbitals that would open a gap can be missed."]}, "run_times": {"this_property": ["r²SCAN+U single point with electric field gradients, 2 runs (11 atoms, spin-polarised): 1.9 min (240 k-points) and 4.0 min (540 k-points) on 16 vCPUs (Intel Xeon).", "r²SCAN+U single point (11 atoms, 280 k-points, spin-polarised): 2.7 min on 16 vCPUs (Intel Xeon).", "Together these used 2.3 vCPU-hours."]}}